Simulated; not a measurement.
{"property": "migration barrier of a dopant or an impurity", "host": "Sc2O3", "host_structure": "bixbyite", "guest": "C", "defect": "interstitial C", "charge": -2, "unpaired_electrons": 0, "choice_of_charge": "A rough first look in r²SCAN tried the charges +4, +2, 0 and −2. This one was taken as the lowest of those over part of the gap. It needn't be the stable one at a given Fermi level.", "definition": "The highest point of the lowest path that was found on which the guest can travel without end in at least one direction, counted from the defect's lowest form (a form is a relaxed local minimum), at a fixed charge and spin. As for diffusion in equilibrium, the path needn't pass through that form, though a guest that starts there has to get out of it first. The guest may take a host atom's site while that atom stays beside it (within 3.3 Å for the lowest form, unless the path has a lower one, and about 4.7 Å on the way, or 0.3 Å more in the larger cell). It leaves out the energy to form the defect, and any trapping at others.", "method": "Plane-wave PAW DFT in our DFT code, on the host's r²SCAN lattice, with the supercell fixed and all atoms free. Forms were relaxed from many starts and joined by climbing-image elastic bands, in r²SCAN at 420 eV, in 80 sites with one mean-value k-point. The search then went on from its low forms and hops in 320 sites with the Γ point. In all it took 117 relaxations and 89 bands in r²SCAN. r²SCAN's barrier is from single points on the deciding structures, at 520 eV with one mean-value k-point. HSE06's adds to each of those the change from r²SCAN to HSE06 in the 80-site cell, where both relaxed the forms and the bands. HSE06 had no search of its own. The barrier has no spin polarisation. Single points at 420 eV, with the searches' k-points, then tested the lowest form and the highest saddle against r²SCAN's triplet and, if that lay under 2.5 eV above, against a start with opposite spins. Warnings about magnetism can come from those. A charged cell has a uniform background, and no correction, which would nearly cancel in a barrier. There is no zero-point, thermal, spin–orbit or added dispersion term.", "known_errors": "Against measured barriers of interstitials, r²SCAN missed 13 in covalent semiconductors, mostly silicon, by 0.11 eV on average (at worst 0.75 too low); 5 of H, Li and He in TiO₂, SnO₂ and In₂O₃ by 0.42 eV on average (at worst 1.15 too low); and 10 loosely measured ones, most in nitrides, by 0.43 eV on average (at worst 1.15 too low). HSE06 did about as well. None was of a halogen or in HfO₂, ZrO₂ or Al₂O₃, and a measured barrier can include trapping or be along a harder direction. The search can miss a lower form or path. A second one, with other random starts and twice the effort, moved 3 of 97 barriers by over 0.1 eV. VASP, on the same structures, came within 0.02 eV of 18 r²SCAN barriers of closed-shell defects in hosts with a gap, on average, and 0.11 at worst.", "migration_barrier_eV": {"r2SCAN": 1.96, "HSE06": 2.05}, "r2SCAN_barrier_is_for_travel": "in all three dimensions, to within about 0.05 eV", "directions": {"about": "These are r²SCAN's as relaxed, and those by extent count from form A. Directions and planes are in the conventional cell, and stand for their equivalents, which together may span more dimensions than one path does. All but the lowest had a lighter search, and so are upper bounds.", "r2SCAN_barriers_by_extent_of_travel_eV": {"along [0 1 0]": 1.96, "in all three dimensions": 1.97}}, "path": {"about": "Structures and energies here are r²SCAN's as relaxed, before the final single points, and energies count from form A. A letter stands for all of a form's copies by symmetry, and a hop may be taken either way. Up to five of the lowest forms are listed, with those on the path. Other atoms than those named may lie well off their sites.", "forms": {"A": {"r2SCAN_energy_eV": 0.0, "is": "C on a site of O, with a displaced O atom 1.4 Å from it. Nearest to the guest are 1 O at 1.43 Å and 1 Sc at 2.03 Å."}, "B": {"r2SCAN_energy_eV": 0.32, "is": "C on a site of O, with a displaced O atom 1.4 Å from it. Nearest to the guest are 1 O at 1.40 Å and 1 Sc at 1.98 Å."}, "C": {"r2SCAN_energy_eV": 0.44, "is": "C on a site of O, with a displaced O atom 1.5 Å from it. Nearest to the guest are 1 O at 1.50 Å."}, "D": {"r2SCAN_energy_eV": 1.05, "is": "C between the sites. Nearest to the guest are 1 O at 1.48 Å and 2 Sc at 2.06 to 2.07 Å."}, "E": {"r2SCAN_energy_eV": 1.23, "is": "C between the sites. Nearest to the guest are 1 O at 1.47 Å and 1 Sc at 2.08 Å."}, "F": {"r2SCAN_energy_eV": 1.62, "is": "C between the sites. Nearest to the guest are 1 O at 1.47 Å and 2 Sc at 2.02 to 2.09 Å."}}, "hops": [{"hop": 1, "between": ["F", "A"], "largest_moves": "O by 1.3 Å and C by 1.3 Å", "r2SCAN_energies_along_it_eV": [1.62, 1.63, 1.39, 1.1, 0.3, 0.0]}, {"hop": 2, "between": ["E", "F"], "largest_moves": "C by 0.9 Å", "r2SCAN_energies_along_it_eV": [1.23, 1.41, 1.72, 1.64, 1.62]}, {"hop": 3, "between": ["E", "E"], "largest_moves": "C by 0.7 Å", "r2SCAN_energies_along_it_eV": [1.23, 1.35, 1.7, 1.35, 1.23]}, {"hop": 4, "between": ["A", "C"], "largest_moves": "O by 2.6 Å", "r2SCAN_energies_along_it_eV": [0.0, 0.12, 0.66, 1.01, 0.92, 0.88, 0.74, 0.58, 0.44]}, {"hop": 5, "between": ["C", "B"], "largest_moves": "O by 1.1 Å", "r2SCAN_energies_along_it_eV": [0.44, 0.62, 0.53, 0.39, 0.32]}, {"hop": 6, "between": ["B", "D"], "largest_moves": "C by 1.3 Å and O by 1.1 Å", "r2SCAN_energies_along_it_eV": [0.32, 0.59, 1.01, 1.18, 1.13, 1.05]}, {"hop": 7, "between": ["D", "D"], "largest_moves": "C by 3.0 Å", "r2SCAN_energies_along_it_eV": [1.05, 1.17, 1.36, 1.96, 1.52, 1.23, 1.14, 1.05], "is_the_highest": true}], "a_sequence_of_hops_that_repeats": [1, 2, 3, 2, 1, 4, 5, 6, 7, 6, 5, 4], "at_the_highest_saddle": "Nearest to the guest are 2 O at 2.15 Å, 6 Sc at 2.34 to 2.39 Å and at least 4 O at 2.54 to 2.55 Å.", "in_HSE06": "Its value is from another path than this one, which comes close in r²SCAN."}, "r2SCAN_as_relaxed_by_sites_in_the_supercell_eV": {"80": 1.94, "320": 1.96, "80, for the larger cell's form and saddle": 1.93}, "structures": {"about": "The cells are the host's r²SCAN ones. The atoms are those within 4.5 Å of the guest, in Å from it, as r²SCAN relaxed them. The saddle needn't lie beside the lowest form.", "space_group": "Ia-3 (206)", "conventional_cell_ang": [[9.835, 0.0, 0.0], [0.0, 9.835, 0.0], [0.0, 0.0, 9.835]], "supercell_ang": [[-9.835, 9.835, 9.835], [9.835, -9.835, 9.835], [9.835, 9.835, -9.835]], "lowest_form": ["C 0.00 0.00 0.00", "O 1.18 -0.66 0.44", "Sc -1.44 0.81 -1.18", "Sc 0.62 -1.62 -1.28", "Sc 1.01 0.90 1.71", "Sc -1.46 -1.23 1.22", "O 2.10 1.90 0.14", "O -0.58 -0.45 -2.74", "O -0.60 -2.83 0.17", "O -2.84 -0.55 -0.24", "O -0.20 -0.50 2.86", "O 2.15 -0.56 -2.23", "O -0.23 2.31 -2.23", "O -2.48 2.16 0.20", "O -0.58 2.20 2.40", "Sc 0.93 0.85 -3.31", "O 2.13 -2.85 -0.37", "Sc 3.34 0.82 -1.15", "O 2.62 -0.44 2.52", "Sc 1.28 3.28 -1.18", "O -2.89 -0.08 2.44", "Sc 3.25 -1.89 1.18", "O -0.17 -3.20 -2.55", "Sc -1.50 0.86 3.71", "Sc -3.95 0.85 0.90", "Sc -1.51 3.65 1.26", "O 2.47 2.14 -2.56", "O 2.16 2.31 2.84", "Sc 1.32 -1.57 3.73", "Sc 0.94 -4.07 0.86", "O -2.93 1.83 -2.52", "O 4.35 -0.43 0.19", "O -2.46 -2.79 2.34", "O -0.22 4.38 -0.25", "O 1.98 -3.11 2.40", "O -2.81 -2.68 -2.15", "Sc -1.51 -1.97 -3.68"], "highest_saddle": ["C 0.00 0.00 0.00", "O 1.07 1.11 1.50", "O -1.07 -1.11 -1.50", "Sc 0.43 0.12 -2.30", "Sc -0.43 -0.12 2.30", "Sc -2.35 -0.32 0.04", "Sc 2.35 0.32 -0.04", "Sc -0.09 2.37 0.28", "Sc 0.09 -2.37 -0.28", "O 1.25 1.84 -1.22", "O -1.25 -1.84 1.22", "O 1.86 -1.19 -1.28", "O -1.86 1.19 1.29", "O -1.14 1.08 -3.37", "O 1.14 -1.08 3.37", "O -3.38 1.17 -1.08", "O 3.38 -1.17 1.08", "O -1.11 3.40 -1.19", "O 1.11 -3.40 1.19", "O 1.51 3.76 1.06", "O -1.51 -3.76 -1.06", "O -1.07 1.51 3.79", "O 1.07 -1.51 -3.79", "Sc 2.43 2.47 2.42", "Sc -2.43 -2.47 -2.42", "O 3.80 1.09 -1.56", "O -3.80 -1.09 1.56", "O -3.81 -1.52 -1.16", "O 3.81 1.52 1.16", "Sc -2.46 2.46 -2.47", "Sc 2.46 -2.46 2.47", "O -1.18 3.85 1.51", "O 1.18 -3.85 -1.51", "O 1.56 1.19 -3.86", "O -1.56 -1.19 3.86", "Sc -2.46 2.51 2.56", "Sc 2.46 -2.51 -2.56", "Sc 2.56 2.49 -2.51", "Sc -2.56 -2.49 2.51"]}, "warnings_in_any_run_including_those_set_aside": {"cutoff_below_recommended": "The cutoff of 420 eV is below the recommended 500 eV.", "changed_orbitals": "An atom's p, d or f electrons moved to other orbitals or atoms between two SCF runs.", "neb_electronic_states": "The barrier may be based on energies from two different electronic states.", "neb_end_point": "The last end point is at least 0.762 eV higher than another geometry on the same side of the energy maximum, so the barrier from this end point is underestimated.", "barrier_in_doubt": "The path is highest at an end point, so it has no barrier, to the accuracy of force_tolerance.", "lost_moment": "An atom or the cell lost its initial magnetic moment."}, "run_times": ["a first look at one charge, with several r²SCAN relaxations side by side, in our DFT code (81 atoms): 269 s on 16 vCPUs (AMD EPYC).", "a stretch of the search, which is many r²SCAN relaxations and elastic bands, in our DFT code, 5 runs (81 to 321 atoms): 1,157 to 6,461 s each on 16 vCPUs (AMD EPYC).", "r²SCAN single point, in our DFT code, 2 runs (81 atoms): 19 to 21 s each on 16 vCPUs (AMD EPYC).", "r²SCAN single point, at the higher cutoff and on the finer mesh, in our DFT code, 4 runs (321 atoms): 146 to 191 s each on 16 vCPUs (AMD EPYC).", "relaxations in r²SCAN and then in HSE06, in our DFT code (81 atoms): 85 s on 16 vCPUs (AMD EPYC).", "elastic bands in r²SCAN and then in HSE06, with their ends' relaxations, in our DFT code, 3 runs (81 atoms): 377 to 519 s each on 16 vCPUs (AMD EPYC).", "HSE06 single point, in our DFT code (81 atoms): 65 s on 16 vCPUs (AMD EPYC).", "r²SCAN single points that test a closed shell against spin-polarised states, in our DFT code (321 atoms): 571 s on 16 vCPUs (AMD EPYC).", "r²SCAN and HSE06 single points that test a closed shell against spin-polarised states, in our DFT code, 2 runs (81 atoms): 325 to 334 s each on 16 vCPUs (AMD EPYC)."]}